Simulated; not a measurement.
{"formula": "Y(SeO4)F", "space_group": "C2/m", "property": "Seebeck coefficient against doping and temperature", "of": {"carriers": "holes"}, "method": {"name": "Boltzmann equation at a constant relaxation time, on HSE06's bands with spin–orbit coupling, as our own script fitted them to its levels and r²SCAN's", "program": "The DFT code and BoltzTraP2 26.3.1", "known_error": "In our only tests with gaps over 1 eV in r²SCAN, on three oxides and TiCoSb, whose gaps reach 2.2 eV, it fell short of all 14 measured coefficients, typically by a third."}, "notes": ["BoltzTraP2 interpolated the bands from 234 k-points that symmetry leaves distinct, and misses further points near the edges by about 1 meV.", "Each mass is that of one parabolic band with as many holes and the same conductivity or Seebeck coefficient.", "The values without an axis are for grains of all orientations side by side. In so low a symmetry the axes are the conductivity's principal ones, which are found anew at each doping and temperature.", "While one sign of carrier conducts, the coefficient depends on how the relaxation time changes with energy, and not on its length. The second set of values has scattering in proportion to the density of states, which in doped crystals missed measurements by more, nearly always falling short, and sometimes had the wrong sign.", "Doping only moves the Fermi level in the static crystal's bands, which is crude at 10²¹ per cm³. Phonon drag and polarons are left out, and whether the crystal can be so doped or so heated isn't calculated.", "The remaining notes are on the crystal's structure and ground state.", "The gap in r²SCAN is typically 20 to 30% too narrow, by our tests."], "caution": "Some of these results are doubtful; see the notes after them.", "values": {"net_doping_per_cm3": [1e+18, 1e+19, 1e+20, 1e+21], "seebeck_coefficient_microvolt_per_K": {"300 K": [790, 591, 393, 190], "600 K": [828, 630, 431, 231], "900 K": [864, 666, 468, 269]}, "seebeck_coefficient_with_scattering_by_density_of_states_microvolt_per_K": {"300 K": [800, 602, 403, 203], "600 K": [832, 634, 435, 234], "900 K": [861, 663, 465, 266]}, "seebeck_coefficient_by_axis_microvolt_per_K": {"best conducting": {"300 K": [789, 590, 392, 190], "600 K": [818, 619, 420, 218], "900 K": [842, 643, 445, 244]}, "second": {"300 K": [790, 592, 393, 188], "600 K": [841, 642, 444, 246], "900 K": [891, 692, 494, 298]}, "third": {"300 K": [798, 600, 402, 202], "600 K": [891, 693, 495, 301], "900 K": [942, 744, 545, 348]}}, "conductivity_over_relaxation_time_1e18_per_ohm_m_s": {"300 K": [0.0032, 0.032, 0.32, 3.0], "600 K": [0.0022, 0.022, 0.22, 2.1], "900 K": [0.0017, 0.017, 0.17, 1.7]}, "conductivity_over_relaxation_time_by_axis_1e18_per_ohm_m_s": {"best conducting": {"300 K": [0.0071, 0.071, 0.71, 6.7], "600 K": [0.0049, 0.049, 0.48, 4.5], "900 K": [0.0035, 0.035, 0.35, 3.3]}, "second": {"300 K": [0.0018, 0.018, 0.18, 1.6], "600 K": [0.0013, 0.013, 0.13, 1.2], "900 K": [0.0011, 0.011, 0.11, 1.1]}, "third": {"300 K": [0.00063, 0.0063, 0.063, 0.59], "600 K": [0.00059, 0.0059, 0.059, 0.58], "900 K": [0.00064, 0.0064, 0.064, 0.65]}}, "fermi_level_below_the_valence_band_top_eV": {"300 K": [-0.2, -0.14, -0.08, -0.01], "600 K": [-0.43, -0.31, -0.19, -0.06], "900 K": [-0.67, -0.49, -0.31, -0.13]}, "conductivity_mass_in_electron_masses": {"300 K": [8.9, 8.9, 8.9, 9.5], "600 K": [13, 13, 13, 13], "900 K": [16, 16, 16, 17]}, "seebeck_mass_in_electron_masses": {"300 K": [9.9, 9.9, 9.8, 8.8], "600 K": [6.7, 6.7, 6.7, 6.3], "900 K": [5.9, 5.9, 5.9, 5.7]}, "highest_power_factor_over_relaxation_time_1e10_W_per_m_K2_s": {"300 K": 11, "600 K": 11, "900 K": 12}, "doping_at_that_power_factor_per_cm3": {"300 K": 1e+21, "600 K": 1e+21, "900 K": 1e+21}, "seebeck_coefficient_at_that_power_factor_microvolt_per_K": {"300 K": 190, "600 K": 231, "900 K": 269}, "gap_of_these_bands_eV": 6.42}, "structure": {"cell": {"a": 9.065, "b": 7.114, "c": 6.657, "beta": 106.1}, "sites": [["Y", "4i", 0.2053, 0, 0.1199], ["Se", "4i", 0.35, 0, 0.7188], ["O", "4i", 0.2392, 0, 0.4824], ["O", "4i", 0.469, 0, 0.2686], ["O", "8j", 0.1922, 0.3228, 0.1438], ["F", "4i", 0.0226, 0, 0.8258]], "relaxed_in": "r²SCAN", "starting_structure": "a calculated one from the Alexandria database"}, "ground_state": {"method": "r²SCAN", "program": "dft", "energy_above_hull_meV_per_atom": 0, "magnetic_order": "none"}, "notes_on_the_results": {"notes": ["The holes are so heavy that they may hop rather than move in bands, which the calculation assumes.", "The bands are r²SCAN's, corrected by a fit to HSE06's own levels at 39 k-points. Near the edges the fit misses a point that is left out of it by about 5 meV, on average.", "The bands have a gap of 6.42 eV, against a gap of 5.06 eV in r²SCAN with spin–orbit coupling.", "Within 0.3 eV of their top, the valence bands have maxima at the zone-boundary point k = (1, 0, 0) (one valley) and at the zone-boundary point k = (0, 0, 0.5) (one valley, 0.12 eV lower). Here k is in the reciprocal axes of the conventional cell. Valleys with a barrier of under 15 meV between them count as one.", "The highest power factor is sought among the dopings of 10¹⁷ to 10²¹ per cm³ that give the coefficient the carriers' own sign, and leave the Fermi level within 0.5 eV of the gap. At 300, 600 and 900 K it is still rising at one of those limits."]}, "run_times": {"this_property": ["r²SCAN+SOC single point with band energies, 5 runs (14 atoms, 48 k-points): from 8 s (bands at 8 k-points) to 31 s (bands at 90 k-points) on 16 vCPUs, summing to 92 s.", "Gaussian-process model of a hybrid's correction to the bands, 3 runs: 2 s each on 4 vCPUs (AMD EPYC), summing to 6 s.", "HSE06+SOC single point with band energies, 2 runs (14 atoms, 18 k-points, light settings): 2.0 min (bands at 13 k-points) and 2.8 min (bands at 18 k-points) on 16 vCPUs (Intel Xeon).", "BoltzTraP2, band interpolation and Boltzmann transport (14 atoms, 13 bands, 234 irreducible k-points): 8 s on 4 vCPUs (AMD EPYC).", "BoltzTraP2, band interpolation and search for valleys (14 atoms, 13 bands, 234 irreducible k-points): 3 s on 4 vCPUs (AMD EPYC).", "Together these used 1.7 vCPU-hours."]}}